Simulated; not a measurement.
{"formula": "YCu3Si2", "space_group": "C2/m", "property": "electric field gradients and quadrupole couplings", "method": {"name": "r²SCAN", "program": "dft", "known_error": "In our tests on 74 crystals, 83 quadrupole couplings of various elements lay typically 10% from the measured ones, and within 25% four times in five, though small ones can be far off."}, "notes": ["The gradients are for atoms at rest. Vzz is the tensor's principal value of largest size. A coupling is the size of eQVzz/h, for the isotope's tabulated quadrupole moment Q (Stone, IAEA, INDC(NDS)-0833, 2021). A site's number counts its element's sites in the structure's order."], "caution": "Some of these results are doubtful; see the notes after them.", "structure": {"cell": {"a": 14.559, "b": 3.89, "c": 7.098, "beta": 115.2}, "sites": [["Y", "4i", 0.1513, 0, 0.0706], ["Cu", "4i", 0.0365, 0, 0.3699], ["Cu", "4i", 0.3152, 0, 0.5513], ["Cu", "4i", 0.4044, 0, 0.3238], ["Si", "4i", 0.1906, 0, 0.6825], ["Si", "4i", 0.4805, 0, 0.8247]], "relaxed_in": "r²SCAN", "starting_structure": "a calculated one from the Alexandria database"}, "values": {"sites": {"Y": {"Vzz_1e21_V_per_m2": 0.54, "asymmetry": 0.13}, "Cu1": {"Vzz_1e21_V_per_m2": -0.95, "asymmetry": 0.47, "Vzz_axis": "at 56° to its shortest bond (to Si)", "isotope": "63Cu", "quadrupole_coupling_size_MHz": 5.04, "highest_NQR_line_MHz": 2.61}, "Cu2": {"Vzz_1e21_V_per_m2": -0.61, "asymmetry": 0.14, "Vzz_axis": "towards a neighbouring Cu", "isotope": "63Cu", "quadrupole_coupling_size_MHz": 3.22, "highest_NQR_line_MHz": 1.62}, "Cu3": {"Vzz_1e21_V_per_m2": -2.13, "asymmetry": 0.77, "Vzz_axis": "along its bonds to Cu and Si", "isotope": "63Cu", "quadrupole_coupling_size_MHz": 11.3, "highest_NQR_line_MHz": 6.2}, "Si1": {"Vzz_1e21_V_per_m2": -0.99, "asymmetry": 0.55}, "Si2": {"Vzz_1e21_V_per_m2": 1.19, "asymmetry": 0.47}}}, "ground_state": {"method": "r²SCAN", "program": "dft", "energy_above_hull_meV_per_atom": 56, "magnetic_order": "none"}, "notes_on_the_results": {"notes": ["At Cu1, a coarser mesh of k-points changes the gradient by 8%.", "At Cu2, a coarser mesh of k-points changes the gradient by 13%.", "By Löwdin's projections, Cu1's d orbitals hold 9.72 electrons, and dxy + dx²−y² − (dxz + dyz)/2 − dz² is +0.02, with z along the axis of Vzz; Cu2's d orbitals hold 9.70 electrons, and dxy + dx²−y² − (dxz + dyz)/2 − dz² is +0.03, with z along the axis of Vzz; Cu3's d orbitals hold 9.71 electrons, and dxy + dx²−y² − (dxz + dyz)/2 − dz² is +0.04, with z along the axis of Vzz. These counts move charge from anions to cations, so they compare only between sites with like neighbours, and to about 0.03 electron. A positive imbalance makes Vzz more positive, but uneven p orbitals, which aren't counted, often outweigh it.", "At Y, Si1 and Si2, a coarser mesh of k-points may change the gradient by up to a quarter, or by 0.04 × 10²¹ V/m² where it is small."]}, "run_times": {"this_property": ["r²SCAN single point with electric field gradients, 2 runs (12 atoms): 20 s (525 k-points) and 30 s (1,080 k-points) on 16 vCPUs (AMD EPYC).", "r²SCAN single point (12 atoms, 525 k-points): 15 s on 16 vCPUs (AMD EPYC).", "Together these used 17 vCPU-minutes."]}}